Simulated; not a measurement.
{"property": "XPS core-level shifts at a defect", "host": "monoclinic HfO₂", "formula": "HfO2", "space_group": "P2_1/c", "defect": "an interstitial F next to an interstitial H", "symbol": "F_i–H_i(0)", "charge": 0, "series": ["Core-level shifts of F in monoclinic HfO₂", "Core-level shifts of the host's atoms around an interstitial guest next to an interstitial H in monoclinic HfO₂"], "method": "Every value is calculated by DFT, and not measured, in the plane-wave PAW program VASP 6.6.1. The cell has 144 sites, on a lattice from r²SCAN in our DFT code, with one mean-value k-point, a cutoff of 410 eV and the PAW files F, H, Hf_sv_GW and O. The start is the lowest state of this charge in an earlier search of many sites, shapes and spins, in r²SCAN and HSE06. Its relaxation is in the meta-GGA r²SCAN, as a closed shell. That state's bonds, charges and core levels are used to choose at most three atoms, within 5.5 Å of the defect. On that structure, r²SCAN, the screened hybrid HSE06 and the GGA PBEsol give each one's binding energy as the difference of two total energies (ΔSCF), without and with a whole core hole. Its electron leaves the cell, the valence electrons relax, and the atoms and the other core electrons are held. The hole has no spin, and there is no spin–orbit coupling. Such an energy holds a constant of the PAW file, so only its shift is given, from a reference in the same supercell. Our own code aligns each cell with the perfect one by its far atoms' core levels, and takes out the potential of a charged defect's images, as Kumagai and Oba's point charges (Phys. Rev. B 89, 195205) in the crystal's calculated static permittivity. Bader charges are from critic2, with the smooth valence density summed in the whole density's basins, so they can differ from all-electron ones. The warm-ups start from neutral atoms' density, which in a charged cell draws a harmless warning from VASP's mixer (BRMIX).", "definitions": "A positive shift is to a higher binding energy. It's that between two peaks of one sample, with one Fermi level, in the limit of few defects. A defect that moves the Fermi level also moves all the peaks together, which isn't counted. A charged defect's own potential is counted, with no screening by free carriers or by a nearby defect of the other sign. The initial-state part is from the Kohn–Sham core level in the ground state, and the screening part is the rest, which is negative where the electrons screen the hole better than at the reference. The final state is the one that an SCF with a closed shell reached, and there are no satellites, widths or intensities. Few atoms lie beside a dilute defect, so a shift doesn't show that its peak could be seen. A small v is a vacancy.", "lab_check": "This method missed its lab check, whose mark was a mean miss of 25%. On 36 shifts of a host's atom with one or two known bonds changed, r²SCAN's mean miss was 0.63 eV, or 56% of the measured shifts' mean size (59% in HSE06 and 52% in PBEsol). Of the 34 that were measured at 0.3 eV or more, it gave 33 the right sign and 1 almost no shift, but it gave the smaller shift of Si–H in silicon the wrong sign. All are lines of O, C, Si, Ge or As, so no metal's line was checked, and none was measured at a lone defect in a bulk crystal. They are of the same bond at a surface, at an interface or in a film, where its strain, screening and charge differ. Our shift was too large in 13 of the 14 where our defect was charged (mostly O–H), and too small in 15 of the 22 where it was neutral. On 6 shifts between two forms of a guest, mostly in heavily doped or implanted samples, r²SCAN's mean miss was 2.55 eV (89%), with every sign right. Most of that miss is from two shifts in SiO₂ between forms of opposite charge, which it made about 2.5 times too large.", "known_error": "In our tests in r²SCAN, a cell about twice as large moved 35 shifts at 16 charged defects by a mean 0.02 eV (1.5% of their mean size) and at most 0.08, and 12 shifts at 6 neutral ones by a mean 0.04 eV (6%) and at most 0.15, at a deep defect in silicon. A cutoff of 600 eV with harder PAW files for the light elements moved 20 shifts by a mean 0.01 eV (0.7%). Like atoms' core levels in the perfect cells differ by up to 0.04 eV, and mostly by under 0.01, so a shift of under 0.1 eV means little. Searching 61 defects again, with three times the random moves, found a lower state at 7 of their 183 stable charges (4%).", "notes": ["A list of an atom's neighbours stops at twelve or fourteen, and may skip mere contacts, so more atoms can lie within its range of lengths.", "H has no core level.", "In our tests on a few gas molecules, this PAW file for Hf, with its frozen core, made Hf 4f shifts from the HfO₂ molecule's line about 0.3 eV (19%) larger than all-electron ΔSCF's in PySCF."], "lines": [{"line": "F 1s", "atom": "F2", "which": "the defect's own F", "neighbours_in_r²SCAN": "3 Hf at 2.11 to 2.46 Å and 6 O at 2.24 to 2.57 Å", "Bader_charge_in_r²SCAN_e": -0.79, "against": "the line of F_O(+1) in the same crystal", "shift_eV": {"r²SCAN": -1.86, "HSE06": -1.91, "PBEsol": -1.77}, "agreement_between_methods": "The three methods agree on the sign. They span 0.14 eV, or 8% of their mean size.", "parts_in_r²SCAN_eV": {"initial_state": -1.74, "screening": -0.12}, "alignment_and_images_included_in_r²SCAN_eV": -0.12, "reference_sites_in_r²SCAN": [{"neighbours": "3 Hf at 2.15 to 2.28 Å and 6 O at 2.48 to 2.77 Å", "Bader_charge_e": -0.79}]}, {"line": "Hf 4f", "atom": "Hf9", "which": "the Hf whose bonds the defect changes most, or one of several such, which is on or near a site of its own, 2.3 Å from the nearest part of the defect", "neighbours_in_r²SCAN": "7 O at 2.05 to 2.35 Å and 1 F at 2.31 Å", "Bader_charge_in_r²SCAN_e": 2.67, "against": "the line of Hf in the perfect crystal", "shift_eV": {"r²SCAN": 0.33, "HSE06": 0.35, "PBEsol": 0.3}, "agreement_between_methods": "The three methods agree on the sign. They span 0.05 eV, or 15% of their mean size.", "parts_in_r²SCAN_eV": {"initial_state": 0.35, "screening": -0.02}, "alignment_and_images_included_in_r²SCAN_eV": 0.07, "reference_sites_in_r²SCAN": [{"neighbours": "7 O at 2.04 to 2.25 Å", "Bader_charge_e": 2.65}]}, {"line": "O 1s", "atom": "O3", "which": "an O that is bonded to H, and is on or near a site of its own, 1.0 Å from the nearest part of the defect", "neighbours_in_r²SCAN": "1 H at 0.97 Å, 3 Hf at 2.19 to 2.35 Å, 1 F at 2.24 Å and 2 O at 2.50 to 2.68 Å", "Bader_charge_in_r²SCAN_e": -1.34, "against": "the line of O on the same kind of site in the perfect crystal", "shift_eV": {"r²SCAN": 1.92, "HSE06": 1.94, "PBEsol": 1.76}, "shift_from_the_mean_line_of_all_its_sites_eV": {"r²SCAN": 1.68, "HSE06": 1.68, "PBEsol": 1.52}, "agreement_between_methods": "The three methods agree on the sign. They span 0.18 eV, or 10% of their mean size.", "parts_in_r²SCAN_eV": {"initial_state": 1.3, "screening": 0.62}, "alignment_and_images_included_in_r²SCAN_eV": 0.07, "reference_sites_in_r²SCAN": [{"share": 0.5, "neighbours": "4 Hf at 2.14 to 2.25 Å", "Bader_charge_e": -1.35, "shift_from_the_mean_eV": 0.24}, {"is_this_atom's": true, "share": 0.5, "neighbours": "3 Hf at 2.04 to 2.14 Å", "Bader_charge_e": -1.29, "shift_from_the_mean_eV": -0.24}]}], "structure_in_r²SCAN": {"shape": "One H lies between the sites, with 1 O at 0.97 Å. One F lies between the sites, with 3 Hf at 2.11 to 2.46 Å and 6 O at 2.24 to 2.57 Å. Those two atoms are 3.19 Å apart.", "largest_force_eV_per_Å": 0.02, "triplet_above_the_closed_shell_at_this_structure_and_k_point_eV": 4.69, "nearest_and_most_shifted_atoms": {"columns": "atom, x, y and z (Å from the defect's middle), Bader charge (e), and initial-state shift (eV; F 1s, Hf 4f and O 1s) from its own site in the perfect crystal, or for one of the defect's own atoms from its reference", "rows": ["H1 -0.299 1.268 0.923 +0.64 –", "F2 0.299 -1.268 -0.923 -0.79 -1.74", "O3 0.019 0.485 0.443 -1.34 +1.30", "O4 0.826 2.767 1.047 -1.31 +0.04", "Hf5 -0.926 -1.476 0.782 +2.68 +0.17", "O6 -1.976 2.201 1.956 -1.37 +0.05", "O7 0.874 -0.401 -2.924 -1.26 -0.33", "O8 -1.590 2.329 -0.642 -1.35 -0.06", "Hf9 -0.469 0.712 -1.846 +2.67 +0.35", "Hf10 2.074 1.241 0.373 +2.63 +0.24", "Hf11 2.278 -1.793 -2.283 +2.67 +0.27", "O12 0.767 -2.574 1.133 -1.28 -0.01", "O13 1.273 -3.450 -1.613 -1.28 -0.12", "O14 -2.077 -0.352 -0.859 -1.35 -0.09", "O15 -1.645 -2.928 -0.624 -1.34 -0.07", "Hf16 -0.941 3.820 0.761 +2.64 +0.01", "O17 3.108 2.229 1.972 -1.35 +0.20", "O18 1.168 0.015 -5.360 -1.27 -0.18"]}, "references": {"F_O(+1)": "One F lies on a 3-fold site of O, with 3 Hf at 2.15 to 2.28 Å and 6 O at 2.48 to 2.77 Å. The site of O that holds F is of kind 2 of 2, which has 3 Hf at 2.04 to 2.14 Å in the perfect crystal."}, "primitive_cell_Å": ["5.1136 0.0000 -0.0068", "0.0000 5.1816 0.0000", "-0.8647 0.0000 5.2237"], "supercell_matrix": [[-1, 2, -1], [1, 2, 1], [2, -1, -1]], "nearest_image_Å": 12.4}, "run_times": ["r²SCAN relaxation in VASP, with core levels and a triplet's single point (146 atoms): 947 s on 16 vCPUs (AMD EPYC).", "r²SCAN relaxation of the perfect cell in VASP, with core levels and Bader charges (144 atoms): 341 s on 16 vCPUs (AMD EPYC).", "r²SCAN relaxation in VASP, with core levels, a triplet's single point and Bader charges (144 atoms): 707 s on 16 vCPUs (AMD EPYC).", "r²SCAN single point in VASP, and its Bader charges in critic2, 3 runs (144 to 146 atoms): 186 to 326 s each on 16 vCPUs (AMD EPYC, Intel Xeon).", "r²SCAN single points without a core hole and with each, in VASP, from a semilocal warm-up, 4 runs (144 to 146 atoms): 580 to 891 s each on 16 vCPUs (AMD EPYC, Intel Xeon).", "HSE06 single point without a core hole, in VASP, from a semilocal warm-up, 3 runs (144 to 146 atoms): 1,096 to 1,950 s each on 16 vCPUs (AMD EPYC, Intel Xeon).", "HSE06 single point with a core hole, in VASP, from a semilocal warm-up, 7 runs (144 to 146 atoms): 1,254 to 2,161 s each on 16 vCPUs (AMD EPYC, Intel Xeon).", "PBEsol single points without a core hole and with each, in VASP, from a semilocal warm-up, 4 runs (144 to 146 atoms): 345 to 549 s each on 16 vCPUs (AMD EPYC).", "PBEsol single point without a core hole, in VASP, from a semilocal warm-up (144 atoms): 222 s on 16 vCPUs (AMD EPYC)."]}